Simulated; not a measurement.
{"formula": "ScPt3", "space_group": "Pm-3m", "property": "relaxed structure and ground state", "method": {"name": "r²SCAN+D3", "program": "dft", "in_general": "The crystal is relaxed with density functional theory in a plane-wave PAW code, using r²SCAN+D3, with spin. That is r²SCAN, a meta-GGA functional, with the D3(BJ) correction for dispersion forces. DFT starts from a learned potential's guess (PET-MAD or PET-OMat) where that lies near the starting structure, and from the starting structure too where the guess goes far. A few collinear magnetic orders are tried wherever a moment survives, and the relaxation keeps the starting symmetry unless such an order lowers it. All this is at 0 K, for perfectly ordered crystals, without zero-point energy, spin–orbit coupling or a Hubbard U. D3 adds an attraction between pairs of atoms, whose strength goes by their elements and their numbers of neighbours. It is used with Becke–Johnson damping and without its three-body term. D4 has one, but its pair terms differ too, since they depend on charges and have other fitted numbers. In the binding between layers, chains or molecules, that difference outweighed the triples in about half of 38 crystals that we compared. For some elements the pairs' strength can change abruptly with the number of neighbours, which put steps of up to 75 meV per atom in the energies of their measured crystals as we scaled the cells. Such steps turned up with Cr, Mn, Fe, Co, Ni, Ge, Mo, Tc, Ru, Pd, In, Sn, W, Re, Tl and Pb, though seldom with some of them."}, "structure": {"cell": {"a": 3.957}, "sites": [["Sc", "1a", 0, 0, 0], ["Pt", "3c", 0, 0.5, 0.5]], "relaxed_in": "r²SCAN+D3", "starting_structure": "a measured one from the Crystallography Open Database", "before_relaxation": {"space_group": "Pm-3m", "cell": {"a": 3.954}, "sites": [["Sc", "1a", 0, 0, 0], ["Pt", "3c", 0, 0.5, 0.5]]}}, "values": {"volume_Å3_per_atom": 15.49, "density_g_per_cm3": 16.89, "formation_energy_eV_per_atom": -1.137, "band_gap_eV": 0.0, "magnetic_order": "none"}, "measured": ["Measured at an unlisted temperature: a = 3.954 Å (Bronger, Journal of the Less-Common Metals 12, 63, 1967; COD 1523300). The relaxed volume is 0.2% larger."], "notes_on_the_results": {"notes": ["Relaxed ScPt₃: space group Pm-3m, 4 atoms in the primitive cell, 15.49 Å³ per atom, 16.89 g/cm³", "Neighbours: Sc has 12 Pt at 2.80 Å [cuboctahedron]. Pt has 4 Sc at 2.80 Å and 8 Pt at 2.80 Å [cuboctahedron]. The shortest Sc–Sc distance is 3.96 Å.", "Formation energy: −1.137 eV per atom, from hcp Sc (space group P6_3/mmc, ferromagnetic in r²SCAN+D3, unlike the real metal; the moments lower it by about 40 meV per atom) and fcc Pt (space group Fm-3m).", "Magnetism: no moments. No lower state came from starting with parallel spins.", "Band gap (r²SCAN+D3): none, so it is a metal. The density of states at the Fermi level, averaged over about 0.1 eV, is 0.71 per eV per atom."]}, "run_times": {"this_calculation": ["r²SCAN+D3 single point, 4 runs (4 atoms): from 3 s (500 k-points, light settings) to 4 s (500 k-points, spin-polarised, light settings) on 4 vCPUs (AMD EPYC), summing to 15 s.", "r²SCAN+D3 relaxation, 2 runs (4 atoms): 7 s (686 k-points, 5 steps) and 8 s (3,456 k-points, 4 steps) on 4 vCPUs (AMD EPYC).", "r²SCAN+D3 single point with band energies (4 atoms, 686 k-points, bands at 140 k-points): 5 s on 4 vCPUs (AMD EPYC).", "s-dftd3, D3 dispersion energies at several volumes (4 atoms): 1 s on 4 vCPUs (AMD EPYC).", "Together these used 2.4 vCPU-minutes."]}}